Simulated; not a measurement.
{"formula": "CsAgIn2I8", "space_group": "P-3", "property": "Bader charges", "method": {"name": "r²SCAN+rVV10, with Bader's analysis of the density", "program": "our DFT code", "known_error": "In our tests on over 100 crystals, our DFT code's and VASP's mean charges of an element differed by 0.01 e in the median, and by about 0.3 e at most, in perchlorates, where our DFT code's match a calculation with all the electrons."}, "notes": ["Sites are numbered by element in the order of the structure's list, and are given only where an element's atoms differ by 0.05 e or more.", "A Bader charge is not an oxidation state: in a salt it's usually smaller, and in an alloy it also counts how the atoms share the space.", "Our own script averages the atoms' charges, and gives any maximum of the density on a bond between two like atoms of a non-metal or metalloid to those atoms.", "The values leave out spin–orbit coupling.", "The remaining notes are on the crystal's structure and ground state.", "r²SCAN+rVV10 puts Cu's and Ag's filled d levels too high, so such a compound's gap is typically 1 to 2 eV too narrow, and can close.", "With spin–orbit coupling a gap in r²SCAN+rVV10 is usually too narrow, so it needn't be nearer the real one than the gap without."], "structure": {"cell": {"a": 7.42, "c": 10.52}, "sites": [["Cs", "1a", 0, 0, 0], ["Ag", "1b", 0, 0, 0.5], ["In", "2d", "1/3", "2/3", 0.2539], ["I", "2d", "1/3", "2/3", -0.0057], ["I", "6g", 0.0219, 0.3375, 0.6695]], "relaxed_in": "r²SCAN+rVV10", "starting_structure": "a calculated one from the Alexandria database"}, "values": {"mean_charges_e": {"Cs": 0.86, "Ag": 0.41, "In": 1.13, "I": -0.44}, "charges_of_unlike_sites_e": {"I1": -0.5, "I2": -0.42}, "mean_basin_volumes_Å3": {"Cs": 44.0, "Ag": 20.7, "In": 21.9, "I": 49.1}}, "ground_state": {"method": "r²SCAN+rVV10", "program": "our DFT code", "energy_above_hull_meV_per_atom": 1, "magnetic_order": "none"}, "run_times": {"this_property": ["Our DFT code, r²SCAN+rVV10 single point with Bader charges (12 atoms, 81 k-points): 59 s on 4 vCPUs (Intel Xeon)."]}}